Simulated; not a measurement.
{"formula": "SrSn2F6", "space_group": "C2/c", "property": "orbital make-up of the electronic states", "method": {"name": "r²SCAN, with Löwdin's projections of the states", "program": "our DFT code", "known_error": "In our tests on 61 crystals, our DFT code and VASP agreed within 0.05 eV on a centre and 1 point on a share nine times in ten, but another choice of orbitals often changes a share by 10 to 60% of itself, and typically moves a centre by 0.1 eV, or by 0.3 for an early metal's d and 0.7 for a metal's p."}, "notes": ["Our DFT code projects the states on free atoms' orbitals, made orthogonal by Löwdin's method, and our own script averages over energy, so counts and shares are approximate.", "A shell's centre is the mean energy of the middle 80% of its filled states, over all its element's atoms, and its marks are the means around their 10% and 90% points. Its count includes its share of the bonds, so a formally empty shell has one too.", "What a shell has below the lowest energy that is counted, as in the 2s bands of N, O and F, is left out, so its count can be short.", "Energies are from the valence-band top, and states are counted down to −12 eV, or −17 for Sn 5s. A shell may have gaps between its marks, so its centre is a mean and needn't be a level. Weight in a distant band can pull a mark far out, and the centre too.", "The shares of the highest filled and the lowest empty state are means over any states that are degenerate with them. Those within 0.3 eV can differ, since a flatter band nearby can outweigh that state.", "The rest of the states lies in shells that aren't named, such as most elements' outer s, or in no orbital, as between the atoms. Most metals' empty p shells aren't projected on, so their neighbours' counts and shares take in part of that weight.", "The empty d shell of Sr is projected on for the shares, and not for the counts.", "The d shell of Sr is wide enough to take in part of the neighbours' states, so its weight in the filled states can be too high.", "These states are calculated without spin–orbit coupling, which would split Sn 5p.", "The remaining notes are on the crystal's structure and ground state.", "The gap of a halide in r²SCAN is typically 25 to 35% too narrow, by our tests."], "caution": "The crystal's structure or ground state is in some doubt; see the notes after the results.", "values": {"filled_shells": {"Sn 5s": {"electrons_per_atom": 1.6, "centre_eV": -3.29, "lower_mark_eV": -7.2, "upper_mark_eV": -0.2}, "Sn 5p": {"electrons_per_atom": 0.9, "centre_eV": -3.2, "lower_mark_eV": -5.2, "upper_mark_eV": -0.3}, "F 2p": {"electrons_per_atom": 5.7, "centre_eV": -3.85, "lower_mark_eV": -5.6, "upper_mark_eV": -2.6}}, "shares_within_0.3_eV_of_the_valence_band_top_percent": {"Sn 5s": 52, "F 2p": 29, "Sn 5p": 16, "Sr 4d": 1, "the rest": 1}, "shares_within_0.3_eV_of_the_conduction_band_bottom_percent": {"Sn 5p": 71, "F 2p": 11, "Sr 4d": 3, "Sn 5s": 2, "the rest": 13}, "shares_of_the_highest_filled_state_percent": {"Sn 5s": 54, "F 2p": 28, "Sn 5p": 16, "the rest": 1}, "shares_of_the_lowest_empty_state_percent": {"Sn 5p": 72, "F 2p": 11, "Sr 4d": 3, "Sn 5s": 1, "the rest": 13}}, "structure": {"cell": {"a": 9.758, "b": 11.826, "c": 5.531, "beta": 106.26}, "sites": [["Sr", "4e", 0, 0.131, 0.25], ["Sn", "8f", 0.1793, 0.3903, 0.074], ["F", "8f", 0.1343, 0.1992, 0.9556], ["F", "8f", 0.142, 0.3145, 0.3831], ["F", "8f", 0.1463, 0.0321, 0.6404]], "relaxed_in": "r²SCAN", "starting_structure": "a calculated one from the Alexandria database"}, "ground_state": {"method": "r²SCAN", "program": "our DFT code", "energy_above_hull_meV_per_atom": 38, "magnetic_order": "none"}, "notes_on_the_results": {"notes": ["The remaining notes are on the crystal's structure and ground state.", "The crystal lies 38 meV per atom above another structure of this formula, one built by analogy in space group P-1."]}, "run_times": {"this_property": ["Our DFT code, r²SCAN single point with density of states, 2 runs (18 atoms, 80 k-points, 704-point k-mesh for the density of states): 38 to 42 s each on 16 vCPUs (AMD EPYC).", "Of these, the runs added for the analysis of the shells (methods run: r²SCAN) used 11 vCPU-minutes.", "Of these, the runs added for the analysis of the band edges (methods run: r²SCAN) used 10 vCPU-minutes.", "A calculation may also rest on runs that weren't added for it."]}}